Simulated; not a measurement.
{"subject": "A step of wet etching: the Si–O bond of SiF–O at a corner of the cube Si₈O₁₂, whose other corners bear H, attacked in water by HF, with 3 further water molecules", "context": "The cluster is a free molecule that stands for one site of SiO₂, with no lattice to hold it. The etchant is met in dilute HF. Clusters and etchants are crossed systematically, so this needn't be a workable etch, and one step's rate isn't a film's etch rate.", "cluster_smiles": "F[Si:1]12O[SiH]3O[SiH]4O[SiH]5O[SiH](O3)O[SiH](O[SiH](O5)O[SiH](O4)O1)[O:2]2", "etchant_smiles": "[FH:3]", "numbered_atoms": "1 is the centre, 2 leaves it, and 3 or an atom like it attacks. Protons on N, O, S and halogens are free to move, so the names are of the starting forms.", "total_charge": 0, "method": {"search": "A learned potential (OrbMol-v2), with a correction for the solvent that we fitted to DFT, searched at random for the complexes, intermediates and saddles, with protons passing directly or by way of the other molecules. It kept only paths on which the named etchant breaks the named bond, though a water may bind the centre too, and which leave the cluster's other bonds whole. So an attack by another of the molecules, on another bond or on a capping group may be faster. Most of that search ran on a quicker network that we taught to copy the potential, which then refined the lowest. All structures are closed shells, so no path by way of radicals, or of the solid's own electrons and holes, was searched.", "structures_and_vibrations": "B3LYP-D4 in PySCF, in a C-PCM continuum of water with SMD's radii (but at least 2 Å for metals), then converged the lowest candidates, followed each saddle downhill to both its ends by relaxations in short steps, and gave the vibrations, by differences of its forces. Its basis is def2-SVP on H to F, and def2-TZVP on heavier atoms without the main groups' f functions, with diffuse functions on N, chalcogens and halogens. Every structure, vibration and energy here is from DFT or beyond. ", "energies": "Final energies are single points by PySCF, in the def2-TZVPD basis with density fitting, in SMD's continuum of water at 25 °C, with SMD18's radii for Br and I and at least 2 Å for each metal. Elements past Kr have def2's scalar-relativistic core potentials, and there is no other relativity, no spin–orbit coupling and no counterpoise correction. The second continuum is C-PCM, with 1.2 times the van der Waals radii (1.32 Å for H, and at least 2.4 Å for metals) and no surface tensions. The values in a vacuum are on the same structures. There most ions with two or more negative charges don't bind their last electrons, which only the basis holds in.", "charges_and_bond_orders": "Charges, Wiberg's bond orders (both in intrinsic atomic orbitals) and frontier levels are ωB97M-V's in SMD. Atoms are numbered by their lines in that point's own structure, and angles are in degrees.", "free_energies": "A free energy adds to each method's energy the zero-point and thermal terms of a rigid rotor and harmonic oscillator, with Grimme's free-rotor entropy for soft modes, at 1 mol/L. Each state is the lowest arrangement that was found for it, with no symmetry number or entropy of conformers, so values are for one bond. Changes of conformer and of hydrogen bonds, the moves of protons away from an intermediate's centre or within the reactants' and products' complexes, and a metal's uptake of water are all taken to be fast.", "barriers_and_rates": "The barrier is the largest rise in free energy along the path, from the separate reactants, their complex, or any intermediate that is reached before that rise's top. B3LYP-D4, with estimated thermal terms, judges which minima off the path are so reached. But where such a minimum seemed deep enough to raise the barrier, and its way in lay within about 30 kJ/mol of that top, ωB97M-V at 25 °C settles it for all methods. Every method's barrier is along the path that is lowest by ωB97M-V, which needn't be its own lowest. Rates are Eyring's, with no tunnelling or recrossing. The continuum is that of pure water at 25 °C at every temperature, which is a rough stand-in for a hot or concentrated bath, and its own entropy is counted in the energy. Bringing molecules together costs a gas's entropy here, so a barrier from the separate reactants probably grows too fast with temperature, by roughly 15 kJ/mol in 100 K, and these rates give no reliable activation energy."}, "known_errors": "These calculations missed their check against measurements, in every method. On 31 measured rates of molecules in water, ωB97M-V's barriers are 13 kJ/mol (17%) off on average, which is over a hundredfold in rate. It orders 49 of 53 clearly different pairs of molecules' rates rightly, but its differences are about as far off as the measured ones are large. Against 19 etch rates of Si, Ge and their compounds, each taken as one site's barrier, it's 27 kJ/mol (30%) off, and orders only 16 of 21 clear pairs rightly, so it doesn't predict selectivities. Its 22 activation energies are 30 kJ/mol (51%) too low on average. No molecule tested an oxidation, fluoride's attack on Si, or any bond of Si or Ge but Si–O, and nothing tested HfO₂, ZrO₂, a low-k film or any III–V compound but AlN. For Si–O bonds, ωB97M-V's barriers are 13 kJ/mol (19%) too high on average for four methylsiloxanes with H₃O⁺ and OH⁻, but 30 (30%) too low against six etch rates of silica. In our own tests, three new searches in place of the one, with an earlier and less thorough way of following them up, moved 102 barriers by 4 kJ/mol (6%) on average, 13 of them by over 10, and by at most 26. Converging and vibrating the structures again in a triple-zeta basis on every atom moved 21 smaller cases' barriers by 1.2 kJ/mol (1.4%) on average, and by at most 4. The forces leave out the grid's response. Adding it, on a finer grid, moved 34 structures' free energies by 0.3 kJ/mol on average (0.4% of a typical barrier), and by at most 3.", "separate_reactants": {"about": "The zero of every level is the cluster alone at 1 mol/L, and the etchant together with its waters at 1 mol/L, each in the continuum.", "cluster": {"centre": "Si2", "centre's_charge": 2.03, "centre's_neighbours": [{"atoms": "Si2–O21", "group": "O(Si), which leaves", "length_ang": 1.613, "bond_order": 0.74, "charge": -1.01, "hydrogen_bonds_accepted": 0}, {"atoms": "Si2–F1", "group": "F", "length_ang": 1.592, "bond_order": 0.66, "charge": -0.57, "hydrogen_bonds_accepted": 0, "angle_from_the_leaving_atom": 108}, {"atoms": "Si2–O3", "group": "O(Si)", "length_ang": 1.613, "bond_order": 0.74, "charge": -1.01, "hydrogen_bonds_accepted": 0, "angle_from_the_leaving_atom": 111}, {"atoms": "Si2–O20", "group": "O(Si)", "length_ang": 1.613, "bond_order": 0.74, "charge": -1.01, "hydrogen_bonds_accepted": 0, "angle_from_the_leaving_atom": 111}], "highest_filled_eV": -11.425, "lowest_empty_eV": 0.795}, "etchant_with_its_waters": {"molecules": "HF + 3 H₂O", "highest_filled_eV": -11.694}}, "mechanism": "associative: the centre takes a new group, and the bond breaks afterwards", "lowest_path_found": [{"point": "the reactants' complex", "molecules": "Si₈H₇O₁₂F + HF + 3 H₂O", "free_energy_at_25_C_kJ_per_mol": {"ωB97M-V": 30.3, "PBE0-D3(BJ)": 31.3, "r²SCAN-D4": 28.4, "LC-ωPBE-D3(BJ)": 31.6, "ωB97M-V in C-PCM": 35.6}, "energy_without_thermal_terms_by_ωB97M-V_kJ_per_mol": -23.3, "centre": "Si2", "centre's_charge": 2.01, "centre's_neighbours": [{"atoms": "Si2–O21", "group": "O(Si), which leaves", "length_ang": 1.618, "bond_order": 0.73, "charge": -1.01, "hydrogen_bonds_accepted": 0}, {"atoms": "Si2–F1", "group": "F", "length_ang": 1.591, "bond_order": 0.66, "charge": -0.56, "hydrogen_bonds_accepted": 0, "angle_from_the_leaving_atom": 108}, {"atoms": "Si2–O3", "group": "O(Si)", "length_ang": 1.612, "bond_order": 0.74, "charge": -1.01, "hydrogen_bonds_accepted": 0, "angle_from_the_leaving_atom": 111}, {"atoms": "Si2–O20", "group": "O(Si)", "length_ang": 1.611, "bond_order": 0.74, "charge": -1.01, "hydrogen_bonds_accepted": 0, "angle_from_the_leaving_atom": 111}]}, {"point": "saddle 1", "what": "Between the two ends of its descents, Si2–F22 forms, H37 moves from O25 to O24 and H39 moves from F22 to O25.", "unstable_mode_per_cm": "185i", "that_mode_mostly_changes": ["Si2–F22", "F22–H39"], "free_energy_at_25_C_kJ_per_mol": {"ωB97M-V": 64.3, "PBE0-D3(BJ)": 67.5, "r²SCAN-D4": 58.0, "LC-ωPBE-D3(BJ)": 65.7, "ωB97M-V in C-PCM": 77.7}, "energy_without_thermal_terms_by_ωB97M-V_kJ_per_mol": 2.1, "centre": "Si2", "centre's_charge": 1.98, "centre's_neighbours": [{"atoms": "Si2–O21", "group": "O(Si), which leaves", "length_ang": 1.626, "bond_order": 0.71, "charge": -1.01, "hydrogen_bonds_accepted": 0}, {"atoms": "Si2–F1", "group": "F", "length_ang": 1.606, "bond_order": 0.64, "charge": -0.57, "hydrogen_bonds_accepted": 0, "angle_from_the_leaving_atom": 117}, {"atoms": "Si2–O3", "group": "O(Si)", "length_ang": 1.665, "bond_order": 0.65, "charge": -1.02, "hydrogen_bonds_accepted": 0, "angle_from_the_leaving_atom": 101}, {"atoms": "Si2–O20", "group": "O(Si)", "length_ang": 1.626, "bond_order": 0.7, "charge": -1.0, "hydrogen_bonds_accepted": 0, "angle_from_the_leaving_atom": 118}, {"atoms": "Si2–F22", "group": "F", "length_ang": 2.174, "bond_order": 0.22, "charge": -0.59, "hydrogen_bonds_accepted": 2, "angle_from_the_leaving_atom": 81}], "other_changing_bonds": [{"atoms": "F22–H39", "length_ang": 1.316, "bond_order": 0.27}, {"atoms": "O24–H37", "length_ang": 1.49, "bond_order": 0.21}, {"atoms": "O25–H37", "length_ang": 1.044, "bond_order": 0.62}, {"atoms": "O25–H39", "length_ang": 1.079, "bond_order": 0.56}]}, {"point": "intermediate 1", "what": "an adduct", "molecules": "Si₈H₇O₁₂F₂⁻ + H₃O⁺ + 2 H₂O", "free_energy_at_25_C_kJ_per_mol": {"ωB97M-V": 41.8, "PBE0-D3(BJ)": 46.7, "r²SCAN-D4": 40.5, "LC-ωPBE-D3(BJ)": 42.0, "ωB97M-V in C-PCM": 57.1}, "energy_without_thermal_terms_by_ωB97M-V_kJ_per_mol": -21.5, "centre": "Si2", "centre's_charge": 1.97, "centre's_neighbours": [{"atoms": "Si2–O21", "group": "O(Si), which leaves", "length_ang": 1.666, "bond_order": 0.66, "charge": -1.01, "hydrogen_bonds_accepted": 0}, {"atoms": "Si2–F1", "group": "F", "length_ang": 1.637, "bond_order": 0.6, "charge": -0.59, "hydrogen_bonds_accepted": 0, "angle_from_the_leaving_atom": 120}, {"atoms": "Si2–O3", "group": "O(Si)", "length_ang": 1.708, "bond_order": 0.57, "charge": -1.02, "hydrogen_bonds_accepted": 0, "angle_from_the_leaving_atom": 93}, {"atoms": "Si2–O20", "group": "O(Si)", "length_ang": 1.667, "bond_order": 0.66, "charge": -1.01, "hydrogen_bonds_accepted": 0, "angle_from_the_leaving_atom": 120}, {"atoms": "Si2–F22", "group": "F", "length_ang": 1.762, "bond_order": 0.45, "charge": -0.6, "hydrogen_bonds_accepted": 1, "angle_from_the_leaving_atom": 88}]}, {"point": "saddle 2", "what": "Between the two ends of its descents, H34 moves from O23 to O21.", "unstable_mode_per_cm": "266i", "that_mode_mostly_changes": ["O23–H34", "O21–H34"], "free_energy_at_25_C_kJ_per_mol": {"ωB97M-V": 51.9, "PBE0-D3(BJ)": 55.8, "r²SCAN-D4": 47.2, "LC-ωPBE-D3(BJ)": 52.9, "ωB97M-V in C-PCM": 56.5}, "energy_without_thermal_terms_by_ωB97M-V_kJ_per_mol": -0.5, "centre": "Si2", "centre's_charge": 1.99, "centre's_neighbours": [{"atoms": "Si2–O21", "group": "OH(Si), which leaves", "length_ang": 1.929, "bond_order": 0.39, "charge": -0.89, "hydrogen_bonds_accepted": 0}, {"atoms": "Si2–F1", "group": "F", "length_ang": 1.675, "bond_order": 0.55, "charge": -0.62, "hydrogen_bonds_accepted": 0, "angle_from_the_leaving_atom": 175}, {"atoms": "Si2–O3", "group": "O(Si)", "length_ang": 1.651, "bond_order": 0.66, "charge": -1.01, "hydrogen_bonds_accepted": 1, "angle_from_the_leaving_atom": 88}, {"atoms": "Si2–O20", "group": "O(Si)", "length_ang": 1.632, "bond_order": 0.69, "charge": -1.01, "hydrogen_bonds_accepted": 0, "angle_from_the_leaving_atom": 88}, {"atoms": "Si2–F22", "group": "F", "length_ang": 1.62, "bond_order": 0.62, "charge": -0.58, "hydrogen_bonds_accepted": 0, "angle_from_the_leaving_atom": 84}], "other_changing_bonds": [{"atoms": "O21–H34", "length_ang": 1.136, "bond_order": 0.48}, {"atoms": "O23–H34", "length_ang": 1.298, "bond_order": 0.34}], "other_imaginary_modes_counted_as_real_per_cm": ["10i"]}, {"point": "intermediate 2", "what": "an adduct", "molecules": "Si₈H₈O₁₂F₂ + 3 H₂O", "free_energy_at_25_C_kJ_per_mol": {"ωB97M-V": 51.4, "PBE0-D3(BJ)": 57.8, "r²SCAN-D4": 50.5, "LC-ωPBE-D3(BJ)": 54.7, "ωB97M-V in C-PCM": 54.5}, "energy_without_thermal_terms_by_ωB97M-V_kJ_per_mol": -3.0, "centre": "Si2", "centre's_charge": 2.0, "centre's_neighbours": [{"atoms": "Si2–O21", "group": "OH(Si), which leaves", "length_ang": 2.021, "bond_order": 0.33, "charge": -0.86, "hydrogen_bonds_accepted": 0}, {"atoms": "Si2–F1", "group": "F", "length_ang": 1.661, "bond_order": 0.56, "charge": -0.62, "hydrogen_bonds_accepted": 0, "angle_from_the_leaving_atom": 175}, {"atoms": "Si2–O3", "group": "O(Si)", "length_ang": 1.641, "bond_order": 0.68, "charge": -1.01, "hydrogen_bonds_accepted": 1, "angle_from_the_leaving_atom": 86}, {"atoms": "Si2–O20", "group": "O(Si)", "length_ang": 1.624, "bond_order": 0.7, "charge": -1.01, "hydrogen_bonds_accepted": 0, "angle_from_the_leaving_atom": 86}, {"atoms": "Si2–F22", "group": "F", "length_ang": 1.611, "bond_order": 0.63, "charge": -0.57, "hydrogen_bonds_accepted": 0, "angle_from_the_leaving_atom": 82}], "imaginary_modes_counted_as_real_per_cm": ["12i"]}, {"point": "saddle 3", "what": "Between the two ends of its descents, Si2–O21 breaks.", "unstable_mode_per_cm": "65i", "that_mode_mostly_changes": ["Si2–O21"], "free_energy_at_25_C_kJ_per_mol": {"ωB97M-V": 53.0, "PBE0-D3(BJ)": 60.2, "r²SCAN-D4": 53.0, "LC-ωPBE-D3(BJ)": 57.6, "ωB97M-V in C-PCM": 55.7}, "energy_without_thermal_terms_by_ωB97M-V_kJ_per_mol": -3.4, "centre": "Si2", "centre's_charge": 2.0, "centre's_neighbours": [{"atoms": "Si2–O21", "group": "OH(Si), which leaves", "length_ang": 2.107, "bond_order": 0.28, "charge": -0.87, "hydrogen_bonds_accepted": 0}, {"atoms": "Si2–F1", "group": "F", "length_ang": 1.651, "bond_order": 0.57, "charge": -0.61, "hydrogen_bonds_accepted": 0, "angle_from_the_leaving_atom": 175}, {"atoms": "Si2–O3", "group": "O(Si)", "length_ang": 1.635, "bond_order": 0.69, "charge": -1.01, "hydrogen_bonds_accepted": 1, "angle_from_the_leaving_atom": 85}, {"atoms": "Si2–O20", "group": "O(Si)", "length_ang": 1.619, "bond_order": 0.71, "charge": -1.01, "hydrogen_bonds_accepted": 0, "angle_from_the_leaving_atom": 85}, {"atoms": "Si2–F22", "group": "F", "length_ang": 1.606, "bond_order": 0.64, "charge": -0.57, "hydrogen_bonds_accepted": 0, "angle_from_the_leaving_atom": 81}]}, {"point": "the products' complex", "molecules": "Si₈H₈O₁₂F₂ + 3 H₂O", "free_energy_at_25_C_kJ_per_mol": {"ωB97M-V": 25.7, "PBE0-D3(BJ)": 28.6, "r²SCAN-D4": 22.4, "LC-ωPBE-D3(BJ)": 31.5, "ωB97M-V in C-PCM": 28.3}, "energy_without_thermal_terms_by_ωB97M-V_kJ_per_mol": -27.3, "centre": "Si2", "centre's_charge": 2.07, "centre's_neighbours": [{"atoms": "Si2–O21", "group": "OH(Si), which leaves", "length_ang": 3.309, "bond_order": 0, "charge": -0.9, "hydrogen_bonds_accepted": 1}, {"atoms": "Si2–F1", "group": "F", "length_ang": 1.598, "bond_order": 0.65, "charge": -0.57, "hydrogen_bonds_accepted": 0}, {"atoms": "Si2–O3", "group": "O(Si)", "length_ang": 1.599, "bond_order": 0.76, "charge": -1.01, "hydrogen_bonds_accepted": 0}, {"atoms": "Si2–O20", "group": "O(Si)", "length_ang": 1.6, "bond_order": 0.76, "charge": -1.01, "hydrogen_bonds_accepted": 0}, {"atoms": "Si2–F22", "group": "F", "length_ang": 1.586, "bond_order": 0.66, "charge": -0.56, "hydrogen_bonds_accepted": 0}]}], "barrier": {"at_25_C_kJ_per_mol": {"ωB97M-V": 64.3, "PBE0-D3(BJ)": 67.5, "r²SCAN-D4": 58.0, "LC-ωPBE-D3(BJ)": 65.7, "ωB97M-V in C-PCM": 77.7}, "range_over_the_methods_kJ_per_mol": 19.7, "that_range_as_percent_of_ωB97M-V's_barrier": 31, "by_ωB97M-V_it_runs": "from the separate reactants to saddle 1", "its_parts_by_ωB97M-V_kJ_per_mol": {"energy_in_a_vacuum": 31.9, "the_continuum": -29.8, "zero_point_energy": 7.0, "thermal_enthalpy": -0.8, "minus_T_times_entropy": 56.1}, "the_same_rise_by_the_structures'_B3LYP-D4_kJ_per_mol": 64.1}, "rates": [{"celsius": 25, "barrier_by_ωB97M-V_kJ_per_mol": 64.3, "log10_of_the_rate_per_second_with_1_mol_per_L_of_etchant": {"ωB97M-V": 1.5, "PBE0-D3(BJ)": 1.0, "r²SCAN-D4": 2.6, "LC-ωPBE-D3(BJ)": 1.3, "ωB97M-V in C-PCM": -0.8}, "log10_of_the_dilute_rate_constant_from_the_separate_reactants_by_ωB97M-V_L_per_mol_s": 1.5}, {"celsius": 80, "barrier_by_ωB97M-V_kJ_per_mol": 75.2, "log10_of_the_rate_per_second_with_1_mol_per_L_of_etchant": {"ωB97M-V": 1.7, "PBE0-D3(BJ)": 1.3, "r²SCAN-D4": 2.7, "LC-ωPBE-D3(BJ)": 1.5, "ωB97M-V in C-PCM": -0.2}}], "net_reaction": {"about": "That bond's reaction with the neutral reagent, between separate molecules in the continuum with no explicit water, each at 1 mol/L but for water, which is pure. Against eight measured equilibria, ωB97M-V's net reactions are 28 kJ/mol (109%) too favourable for the four in which HF replaces a borate's OH, and 6 (47%) off on average for the rest. Against the NBS tables (Wagman et al., J. Phys. Chem. Ref. Data 11, Suppl. 2, 1982), ωB97M-V in SMD hydrates a lone HF 14 kJ/mol (43%) too weakly, and a water 4 kJ/mol (16%) too strongly, which by itself makes the side with HF too high.", "smiles": "F + F[Si]12O[SiH]3O[SiH]4O[SiH]5O[SiH](O3)O[SiH](O[SiH](O5)O[SiH](O4)O1)O2 >> O[SiH]1O[SiH]2O[SiH]3O[SiH](O1)O[SiH]1O[SiH](O3)O[SiH](O2)O[Si](F)(F)O1", "free_energy_at_25_C_kJ_per_mol": {"ωB97M-V": 0.3, "PBE0-D3(BJ)": 0.3, "r²SCAN-D4": -5.8, "LC-ωPBE-D3(BJ)": 4.7, "ωB97M-V in C-PCM": 3.7}, "energy_without_thermal_terms_by_ωB97M-V_kJ_per_mol": -32.9}, "other_saddles_or_held_points": {"about": "These are the structures' own B3LYP-D4 energies, with no thermal terms, above the reactants' complex. None is on the paths above.", "list": [{"between": ["an adduct", "an adduct"], "is_a_saddle": true, "energy_kJ_per_mol": 44.8, "changing_bonds_ang": ["O–H 1.24", "O–H 1.19"]}, {"between": ["intermediate 1", "an adduct"], "is_a_saddle": true, "energy_kJ_per_mol": 52.7, "changing_bonds_ang": ["Si–O 3.13"]}, {"between": ["intermediate 1", "an adduct"], "is_a_saddle": true, "energy_kJ_per_mol": 60.6, "changing_bonds_ang": ["Si–O 2.27", "O–H 1.34", "O–H 1.80", "O–H 1.11"]}, {"between": ["the reactants' complex", "an adduct"], "is_a_saddle": true, "energy_kJ_per_mol": 61.6, "changing_bonds_ang": ["Si–F 2.17", "Si–O 1.92", "F–H 1.09", "O–H 1.26"]}]}, "starts_in_the_search": 12145, "series": ["SiF with three bridges to a siloxane cage, in which what changes is the cage", "SiF–O at a corner of the cube Si₈O₁₂, whose other corners bear H with each etchant"], "structures_ang": {"the separate cluster": ["F 2.967 1.187 -2.805", "Si 1.857 0.744 -1.755", "O 2.421 1.048 -0.274", "Si 2.157 0.998 1.343", "O 1.902 -0.551 1.775", "Si 1.023 -1.920 1.645", "O -0.522 -1.598 2.054", "Si -1.900 -0.762 1.796", "O -1.592 0.832 1.956", "Si -0.767 2.156 1.484", "O 0.831 1.881 1.676", "O -1.067 2.435 -0.096", "Si -1.033 1.926 -1.643", "O -1.895 0.550 -1.776", "Si -2.157 -0.998 -1.330", "O -2.419 -1.051 0.277", "O -0.831 -1.882 -1.683", "Si 0.759 -2.168 -1.483", "O 1.067 -2.430 0.095", "O 1.586 -0.833 -1.956", "O 0.522 1.602 -2.049", "H 3.316 1.538 2.045", "H 1.571 -2.949 2.523", "H -2.918 -1.173 2.758", "H -1.174 3.310 2.280", "H -1.569 2.953 -2.529", "H -3.313 -1.531 -2.044", "H 1.178 -3.313 -2.282"], "the reactants' complex": ["F 1.431 0.242 3.103", "Si 1.220 0.159 1.528", "O 2.674 0.191 0.835", "Si 3.609 0.080 -0.507", "O 3.256 -1.316 -1.266", "Si 2.147 -2.232 -2.041", "O 1.531 -1.375 -3.284", "Si 0.648 -0.109 -3.811", "O 1.402 1.274 -3.388", "Si 2.115 2.208 -2.260", "O 3.255 1.334 -1.485", "O 0.992 2.682 -1.173", "Si -0.248 2.300 -0.189", "O -1.306 1.365 -0.993", "Si -1.704 -0.031 -1.737", "O -0.821 -0.154 -3.104", "O -1.342 -1.287 -0.762", "Si -0.229 -2.164 0.038", "O 0.949 -2.603 -1.001", "O 0.445 -1.213 1.193", "O 0.342 1.443 1.084", "F -2.754 -1.995 2.165", "O -1.855 1.464 3.347", "O -1.463 -1.101 3.998", "O -3.519 0.550 1.352", "H 5.018 0.112 -0.131", "H 2.776 -3.452 -2.538", "H 0.504 -0.173 -5.262", "H 2.726 3.377 -2.886", "H -0.899 3.508 0.306", "H -3.126 -0.042 -2.063", "H -0.816 -3.353 0.638", "H -2.208 -1.655 2.961", "H -1.068 1.848 2.930", "H -2.462 1.248 2.597", "H -1.874 -1.285 4.858", "H -1.545 -0.114 3.858", "H -3.340 -0.398 1.520", "H -4.457 0.667 1.566"], "saddle 1": ["F -0.530 2.488 -2.724", "Si -0.305 1.272 -1.700", "O 0.557 0.305 -2.745", "Si 1.483 -0.974 -3.059", "O 2.730 -1.051 -2.001", "Si 3.236 -1.266 -0.468", "O 2.595 -2.647 0.123", "Si 1.263 -3.447 0.618", "O 0.318 -3.758 -0.673", "Si -0.429 -3.246 -2.032", "O 0.610 -2.353 -2.912", "O -1.711 -2.326 -1.616", "Si -2.212 -1.036 -0.748", "O -1.691 -1.217 0.787", "Si -0.506 -1.200 1.901", "O 0.442 -2.511 1.674", "O 0.396 0.146 1.717", "Si 1.493 0.979 0.839", "O 2.725 -0.016 0.448", "O 0.787 1.516 -0.520", "O -1.583 0.321 -1.375", "F -1.464 2.669 -0.504", "O -0.207 4.319 1.215", "O -1.165 2.693 3.156", "O -2.690 1.795 1.354", "H 2.021 -0.901 -4.417", "H 4.694 -1.347 -0.429", "H 1.648 -4.698 1.265", "H -0.881 -4.398 -2.808", "H -3.671 -0.972 -0.778", "H -1.078 -1.229 3.244", "H 2.009 2.097 1.624", "H -3.566 2.213 1.414", "H -0.564 3.766 0.481", "H 0.745 4.388 1.049", "H -0.680 3.324 2.560", "H -2.118 2.119 2.164", "H -0.517 2.012 3.398", "H -2.183 2.171 0.479"], "intermediate 1": ["F -3.243 -1.938 -0.600", "Si -2.025 -0.847 -0.525", "O -1.045 -1.914 0.380", "Si -0.593 -3.205 1.194", "O -0.274 -2.748 2.746", "Si 0.319 -1.385 3.423", "O 1.892 -1.232 3.007", "Si 2.977 -0.930 1.828", "O 2.885 -2.087 0.687", "Si 2.019 -3.041 -0.318", "O 0.814 -3.750 0.528", "O 1.400 -2.128 -1.517", "Si 0.680 -0.743 -1.998", "O 1.329 0.505 -1.161", "Si 1.624 1.361 0.186", "O 2.627 0.514 1.152", "O 0.222 1.650 0.983", "Si -1.056 0.972 1.775", "O -0.500 -0.088 2.877", "O -2.038 0.310 0.675", "O -0.923 -0.747 -1.771", "F -3.075 0.213 -1.463", "O -1.248 3.938 -0.199", "O -0.152 2.468 -3.669", "O -2.188 2.527 -2.111", "H -1.555 -4.309 1.227", "H 0.206 -1.471 4.877", "H 4.322 -0.894 2.395", "H 2.889 -4.071 -0.881", "H 0.960 -0.558 -3.422", "H 2.237 2.642 -0.159", "H -1.769 2.041 2.475", "H 0.686 2.389 -3.183", "H -1.890 4.289 0.439", "H -0.626 3.399 0.324", "H -1.384 2.427 -2.739", "H -0.127 1.766 -4.339", "H -2.515 1.618 -1.834", "H -1.863 3.056 -1.291"], "saddle 2": ["F 3.290 0.598 -0.193", "Si 1.753 0.391 -0.824", "O 1.412 -0.925 0.113", "Si 1.365 -1.379 1.682", "O 1.639 -0.091 2.638", "Si 1.159 1.328 3.283", "O -0.439 1.260 3.592", "Si -2.005 1.079 3.176", "O -2.231 -0.434 2.607", "Si -1.684 -1.557 1.556", "O -0.146 -1.943 1.953", "O -1.690 -0.928 0.056", "Si -1.506 0.158 -1.136", "O -1.880 1.632 -0.565", "Si -1.968 2.807 0.561", "O -2.372 2.145 1.997", "O -0.503 3.516 0.699", "Si 1.071 3.065 0.710", "O 1.449 2.516 2.203", "O 1.220 1.862 -0.363", "O 0.054 0.122 -1.698", "F 2.360 0.160 -2.308", "O 0.104 -0.355 -4.081", "O 0.388 -2.954 -4.057", "O 0.513 -3.289 -1.357", "H 2.339 -2.430 1.963", "H 1.897 1.591 4.514", "H -2.864 1.304 4.335", "H -2.529 -2.746 1.621", "H -2.375 -0.175 -2.266", "H -2.966 3.801 0.180", "H 1.913 4.213 0.384", "H 1.179 -3.946 -1.102", "H 0.123 -0.083 -2.813", "H 0.220 -1.357 -4.153", "H -0.404 -3.416 -4.371", "H 0.423 -3.124 -3.080", "H 0.813 -2.458 -0.941", "H 0.876 0.045 -4.514"], "intermediate 2": ["F 3.336 0.596 -0.127", "Si 1.813 0.401 -0.760", "O 1.425 -0.922 0.130", "Si 1.361 -1.414 1.691", "O 1.623 -0.140 2.668", "Si 1.136 1.271 3.328", "O -0.463 1.195 3.628", "Si -2.024 1.014 3.196", "O -2.239 -0.493 2.606", "Si -1.689 -1.599 1.540", "O -0.149 -1.987 1.930", "O -1.693 -0.946 0.049", "Si -1.529 0.152 -1.132", "O -1.899 1.619 -0.543", "Si -1.981 2.776 0.601", "O -2.384 2.093 2.027", "O -0.513 3.478 0.745", "Si 1.063 3.044 0.775", "O 1.428 2.470 2.261", "O 1.244 1.855 -0.315", "O 0.037 0.132 -1.687", "F 2.377 0.181 -2.254", "O 0.100 -0.230 -4.164", "O 0.501 -3.229 -1.456", "O 0.471 -2.868 -4.167", "H 2.338 -2.466 1.957", "H 1.870 1.523 4.564", "H -2.894 1.221 4.349", "H -2.530 -2.791 1.585", "H -2.398 -0.171 -2.264", "H -2.977 3.780 0.236", "H 1.900 4.202 0.473", "H -0.291 -3.358 -4.512", "H 0.118 0.005 -2.733", "H 0.250 -1.215 -4.257", "H 1.129 -3.914 -1.180", "H 0.802 -2.420 -1.004", "H 0.476 -3.044 -3.192", "H 0.858 0.197 -4.593"], "saddle 3": ["F 3.356 0.553 -0.144", "Si 1.830 0.373 -0.749", "O 1.407 -0.934 0.137", "Si 1.341 -1.427 1.700", "O 1.620 -0.152 2.672", "Si 1.155 1.271 3.323", "O -0.439 1.213 3.648", "Si -2.005 1.042 3.225", "O -2.234 -0.466 2.644", "Si -1.716 -1.587 1.578", "O -0.172 -1.986 1.943", "O -1.744 -0.952 0.081", "Si -1.591 0.138 -1.112", "O -1.939 1.611 -0.520", "Si -1.980 2.780 0.613", "O -2.362 2.119 2.055", "O -0.499 3.463 0.719", "Si 1.074 3.024 0.750", "O 1.442 2.453 2.235", "O 1.257 1.829 -0.336", "O -0.038 0.103 -1.686", "F 2.329 0.127 -2.255", "O 0.021 -0.237 -4.194", "O 0.431 -3.204 -1.494", "O 0.730 -2.817 -4.188", "H 2.311 -2.486 1.961", "H 1.911 1.530 4.544", "H -2.865 1.262 4.384", "H -2.565 -2.772 1.654", "H -2.493 -0.182 -2.219", "H -2.967 3.796 0.258", "H 1.915 4.177 0.439", "H 0.098 -3.400 -4.637", "H 0.037 -0.005 -2.719", "H 0.294 -1.192 -4.290", "H 0.982 -3.922 -1.146", "H 0.731 -2.409 -1.016", "H 0.625 -3.012 -3.223", "H 0.712 0.282 -4.634"], "the products' complex": ["F 3.931 0.349 -0.278", "Si 2.372 0.157 -0.573", "O 1.811 -0.988 0.392", "Si 1.317 -1.460 1.885", "O 1.491 -0.196 2.894", "Si 1.155 1.331 3.359", "O -0.422 1.436 3.754", "Si -1.961 1.196 3.262", "O -2.140 -0.369 2.841", "Si -1.838 -1.574 1.784", "O -0.239 -1.902 1.797", "O -2.279 -1.104 0.294", "Si -2.126 -0.164 -1.030", "O -2.222 1.406 -0.587", "Si -1.951 2.631 0.445", "O -2.257 2.140 1.969", "O -0.388 3.091 0.339", "Si 1.190 2.805 0.573", "O 1.461 2.334 2.108", "O 1.646 1.573 -0.415", "O -0.675 -0.503 -1.681", "F 2.315 -0.320 -2.084", "O -0.140 -0.065 -4.215", "O 0.337 -3.080 -1.789", "O 0.906 -2.580 -4.447", "H 2.133 -2.585 2.333", "H 1.982 1.699 4.504", "H -2.880 1.529 4.347", "H -2.585 -2.768 2.173", "H -3.235 -0.439 -1.951", "H -2.809 3.765 0.110", "H 1.968 4.001 0.266", "H 1.862 -2.620 -4.602", "H -0.467 -0.246 -2.630", "H 0.303 -0.932 -4.401", "H 1.126 -3.145 -1.231", "H -0.011 -2.173 -1.630", "H 0.786 -2.840 -3.500", "H 0.534 0.611 -4.383"]}, "run_times": ["search by a learned potential (OrbMol-v2) plus a model of solvation (39 atoms): 1,123 s on 32 vCPUs (AMD EPYC).", "convergence of saddles, with the descents to their ends, by B3LYP-D4 in C-PCM water, in PySCF, 9 runs (39 atoms): 2,195 to 5,274 s each on 32 vCPUs (AMD EPYC, Intel Xeon).", "relaxation of the lowest candidates by B3LYP-D4 in C-PCM water, in PySCF, 7 runs (30 to 39 atoms): 260 to 3,201 s each on 32 vCPUs (AMD EPYC, Intel Xeon).", "vibrations by B3LYP-D4 in C-PCM water, in PySCF, 25 runs (28 to 39 atoms): 860 to 3,064 s each on 32 vCPUs (AMD EPYC, Intel Xeon).", "def2-TZVPD single points in PySCF, in four functionals in SMD water, and in ωB97M-V also in C-PCM and a vacuum, 9 runs (39 atoms): 923 to 1,590 s each on 32 vCPUs (AMD EPYC, Intel Xeon).", "search by a learned potential (OrbMol-v2) plus a model of solvation, 4 runs (11 to 30 atoms): 125 to 482 s each on 16 vCPUs (AMD EPYC, Intel Xeon).", "relaxation of the lowest candidates by B3LYP-D4 in C-PCM water, in PySCF (28 atoms): 139 s on 16 vCPUs (AMD EPYC).", "relaxation of the lowest candidates by B3LYP-D4 in C-PCM water, in PySCF, 6 runs (2 to 11 atoms): 12 to 117 s each on 4 vCPUs (AMD EPYC, Intel Xeon).", "vibrations by B3LYP-D4 in C-PCM water, in PySCF, 3 runs (2 to 11 atoms): 7 to 113 s each on 4 vCPUs (AMD EPYC, Intel Xeon).", "def2-TZVPD single points in PySCF, in four functionals in SMD water, and in ωB97M-V also in C-PCM and a vacuum, 3 runs (2 to 11 atoms): 11 to 86 s each on 4 vCPUs (AMD EPYC, Intel Xeon).", "search by a learned potential (OrbMol-v2) plus a model of solvation (2 atoms): 11 s on 4 vCPUs (AMD EPYC).", "def2-TZVPD single points in PySCF, in four functionals in SMD water, and in ωB97M-V also in C-PCM and a vacuum, 2 runs (28 to 30 atoms): 976 to 1,196 s each on 16 vCPUs (AMD EPYC)."]}